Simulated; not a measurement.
{"property": "binding energies and charge levels of a defect pair", "host": "α-quartz SiO₂", "formula": "SiO2", "space_group": "P3_221", "defect": "As on a site of Si next to Mg on a site of Si", "symbol": "As_Si–Mg_Si", "method": "The defects' values and the gaps are calculated by DFT, and not measured. The main ones are the hybrid HSE06's, with PBE0's and r²SCAN's beside them where those were obtained. The program is the DFT code, a plane-wave PAW code, at 420 eV, with one mean-value k-point in each supercell. In every functional the cell is held at r²SCAN's lattice, and the host's sites and the distances between them are r²SCAN's. At each charge r²SCAN relaxed many starts in the small cell (sites, bonds made or broken, spins and random moves), and the best of those in the main cell. HSE06 then relaxed the best few at the charges that might be stable, with further starts where a carrier might settle on one atom. PBE0, whose gap is wider, relaxed HSE06's lowest states again. Charged cells have Kumagai and Oba's correction (Phys. Rev. B 89, 195205), by our own code, with the static permittivity. Band edges are the perfect crystal's in the same functional, a hybrid's from a coarse mesh plus r²SCAN's change to a fine one, and they aren't shifted to the measured gap. As a check of the size, r²SCAN's lowest structures were relaxed again in the large cell. There is no spin–orbit coupling, dispersion term or vibrational energy. Each run's spin is collinear and fixed. Open shells with no net spin were tried only on dangling bonds in a covalent crystal, or where some moments had turned over by themselves. Holes on separate anions were mostly tried only with parallel spins, so their net spin is undecided.", "known_error": "Against 60 measured levels of pairs, most of them in Si and none a deep one in an oxide, this method's HSE06 missed by 0.09 eV on average and by at most 0.42, so close levels or spins may be in the wrong order, and 14 of the 60 came out metastable or at or beyond a band's edge. Against 18 measured binding energies HSE06 missed by 0.21 eV on average and by at most 0.74, nearly always binding too strongly. Other functionals' values weren't checked against measurements. Levels in wide-gap oxides and nitrides are probably less sure, since they move with the share of exact exchange. The large cell moved about 95% of r²SCAN's levels and bindings by 0.09 eV or less, though it tends to move a layered host's further. Searching 61 defects again, with three times the random moves, found a lower state in HSE06 for 5 of them, by 0.2 to 0.5 eV, and at 7 of 183 stable charges.", "definitions": "The two parts are nearest neighbours of their kinds of site, except where an atom has left its site and joins them, and an interstitial lies beside its partner or on an atom beside it. A binding energy is the separate parts' energy less the pair's, so it's positive where they attract. At a fixed charge the parts share it in the cheapest way that their counted states allow, which may leave a hole (h⁺) or an electron (e⁻) to the crystal. At a given Fermi level each has its own stable charge, and electrons come and go at that level. A neutral defect is the lowest of its neutral state and its charged ones with their carriers given to the crystal, at the band's edge or self-trapped. Each charge has the lowest sites, shape and spin that were found for it, so a level may join states on unlike sites. Levels are thermodynamic. Stable charges, structures and unlabelled values are HSE06's. A level at or just beyond an edge is of a localised state, and may lie inside the real gap, above all where HSE06's is too narrow. Another functional's values are for the same charges, from its own valence band, and may lie outside its own gap. They're left out where no such state was obtained in it, or its lowest isn't counted. A state isn't counted if a carrier has over 30% of its weight spread on the far half of the atoms, so shallow, hydrogen-like levels are missing, and such a donor or acceptor shows as charged across the gap. Nor is one in which the host breaks down at an extreme charge, by joining its anions with more holes than the parts bring or by further atoms leaving their sites, though most that have a milder charge's shape do count, as do most pairs with v_O at +2. Such states weren't searched in full. A state's energy is its cell's less the perfect cell's, with its electrons exchanged at the valence band's top and no reservoir for its atoms. Its nearest atoms are in Å from its middle. An atom's moment is the spin in its share of the cell, which can be a neighbour's dangling bond's. A small v is a vacancy.", "notes_with_values_in_HSE06_unless_they_name_another_method": ["Some of these results are doubtful; see the notes after them."], "band_gap_eV": {"HSE06": 7.78, "PBE0": 8.55, "r2SCAN": 6.6}, "binding_energies": {"at_fixed_charge": [{"reaction": "As_Si(+1) + Mg_Si(+1) → As_Si–Mg_Si(+2)", "binding_eV": {"HSE06": 0.43, "r2SCAN": 0.29, "r2SCAN_in_the_large_cell": 0.42}}, {"reaction": "As_Si(+1) + Mg_Si(0) → As_Si–Mg_Si(+1)", "binding_eV": {"HSE06": 0.99, "PBE0": 1.0, "r2SCAN": 0.91, "r2SCAN_in_the_large_cell": 0.91}}, {"reaction": "As_Si(+1) + Mg_Si(-1) → As_Si–Mg_Si(0)", "binding_eV": {"HSE06": 1.76, "PBE0": 1.75, "r2SCAN": 1.71, "r2SCAN_in_the_large_cell": 1.75}}, {"reaction": "As_Si(+1) + Mg_Si(-2) → As_Si–Mg_Si(-1)", "binding_eV": {"HSE06": 2.66, "PBE0": 2.66, "r2SCAN": 2.65, "r2SCAN_in_the_large_cell": 2.6}}, {"reaction": "As_Si(-1) + Mg_Si(-2) → As_Si–Mg_Si(-3)", "binding_eV": {"HSE06": -1.46, "PBE0": -1.46, "r2SCAN": -1.44, "r2SCAN_in_the_large_cell": -1.42}}], "by_fermi_level_in_HSE06": [{"fermi_level": "the valence band's top", "reaction": "As_Si(+1) + Mg_Si(+1) → As_Si–Mg_Si(+2)", "doubt": "Undecided, since in HSE06 it would move by -1.4 eV with the rearranged states that aren't counted.", "binding_eV": {"HSE06": 0.43}}, {"fermi_level": "mid-gap", "reaction": "As_Si(+1) + Mg_Si(-2) → As_Si–Mg_Si(-1)", "binding_eV": {"HSE06": 2.66}}, {"fermi_level": "the conduction band's bottom", "reaction": "As_Si(-1) + Mg_Si(-2) → As_Si–Mg_Si(-3)", "binding_eV": {"HSE06": -1.46}}], "between_neutral_defects_in_HSE06": {"binding_eV": {"HSE06": 4.07}, "with_their_carriers_in_the_crystal": []}}, "stable_charges_in_HSE06": [2, 1, 0, -1, -3], "charge_transition_levels": [{"transition": "(+2/+1)", "above_valence_band_eV": {"HSE06": 0.6, "PBE0": 1.0, "r2SCAN": -0.46, "r2SCAN_in_the_large_cell": -0.34}, "below_conduction_band_in_HSE06_eV": 7.18}, {"transition": "(+1/0)", "above_valence_band_eV": {"HSE06": 1.37, "PBE0": 1.78, "r2SCAN": 0.39, "r2SCAN_in_the_large_cell": 0.34}, "below_conduction_band_in_HSE06_eV": 6.41}, {"transition": "(0/-1)", "above_valence_band_eV": {"HSE06": 2.12, "PBE0": 2.5, "r2SCAN": 1.52, "r2SCAN_in_the_large_cell": 1.59}, "below_conduction_band_in_HSE06_eV": 5.66}, {"transition": "(-1/-3)", "above_valence_band_eV": {"HSE06": 6.45, "PBE0": 6.84, "r2SCAN": 5.51, "r2SCAN_in_the_large_cell": 5.49}, "below_conduction_band_in_HSE06_eV": 1.33}], "levels_of_metastable_charges_between": [{"transition": "(-1/-2)", "above_valence_band_eV": {"HSE06": 6.62, "r2SCAN": 5.58}, "below_conduction_band_in_HSE06_eV": 1.16}, {"transition": "(-2/-3)", "above_valence_band_eV": {"HSE06": 6.28, "r2SCAN": 5.44}, "below_conduction_band_in_HSE06_eV": 1.5}], "parts_alone": {"As_Si": {"stable_charges_in_HSE06": [1, -1], "charge_transition_levels": [{"transition": "(+1/-1)", "above_valence_band_eV": {"HSE06": 4.39, "PBE0": 4.78, "r2SCAN": 3.46, "r2SCAN_in_the_large_cell": 3.47}, "below_conduction_band_in_HSE06_eV": 3.39}], "levels_of_metastable_charges_between": [{"transition": "(+1/0)", "above_valence_band_eV": {"HSE06": 4.45, "PBE0": 4.84, "r2SCAN": 3.43, "r2SCAN_in_the_large_cell": 3.41}, "below_conduction_band_in_HSE06_eV": 3.34}, {"transition": "(0/-1)", "above_valence_band_eV": {"HSE06": 4.33, "PBE0": 4.72, "r2SCAN": 3.5, "r2SCAN_in_the_large_cell": 3.53}, "below_conduction_band_in_HSE06_eV": 3.45}]}, "Mg_Si": {"stable_charges_in_HSE06": [1, 0, -1, -2], "charge_transition_levels": [{"transition": "(+1/0)", "above_valence_band_eV": {"HSE06": 1.17, "r2SCAN": 0.16, "r2SCAN_in_the_large_cell": 0.15}, "below_conduction_band_in_HSE06_eV": 6.62}, {"transition": "(0/-1)", "above_valence_band_eV": {"HSE06": 2.14, "PBE0": 2.54, "r2SCAN": 1.19, "r2SCAN_in_the_large_cell": 1.19}, "below_conduction_band_in_HSE06_eV": 5.65}, {"transition": "(-1/-2)", "above_valence_band_eV": {"HSE06": 3.03, "PBE0": 3.41, "r2SCAN": 2.46, "r2SCAN_in_the_large_cell": 2.44}, "below_conduction_band_in_HSE06_eV": 4.76}]}}, "states": [{"method": "HSE06", "charge": 2, "stable_for_fermi_levels_eV": [0.0, 0.6], "net_spin_μB": 1, "structure": "One Mg lies between the sites, with 5 O at 1.89 to 2.30 Å. One As lies on a 4-fold site of Si, with 4 O at 1.62 to 1.69 Å. A 4-fold site of Si is empty, 1.72 Å from the Mg and 3.20 Å from the As. Those two atoms are 3.48 Å apart. Of the host's other atoms, these have drawn together: O–O from 2.65 to 1.45 Å. Its largest moments, in μB, are 0.87 on O.", "energy_eV": {"HSE06": -5499.645}, "of_which_Kumagai_Oba_correction_eV": 1.472, "nearest_atoms": ["Mg 0.76 0.21 1.26", "As -1.14 0.95 -1.56", "O 0.94 -2.24 -0.11", "O 1.90 -1.35 0.52", "O -0.21 0.41 -0.35", "O -0.18 1.55 -2.81", "O -2.15 -0.19 -2.27", "O -2.19 2.16 -1.00", "O -0.52 -1.31 1.90", "O -0.24 1.45 2.69"], "next_state_found": {"method": "HSE06", "higher_by_eV": {"HSE06": 0.59}, "net_spin_μB": 3, "structure": "One As lies on a 4-fold site of Si, with 4 O at 1.63 to 1.69 Å. One Mg lies on a 4-fold site of Si, with 4 O at 1.87 to 1.96 Å. Those two atoms are 3.27 Å apart. Its largest moments, in μB, are 0.86 on O, 0.86 on O and 0.85 on O."}}, {"method": "HSE06", "charge": 1, "stable_for_fermi_levels_eV": [0.6, 1.37], "net_spin_μB": 0, "structure": "One Mg lies between the sites, with 4 O at 1.81 to 2.24 Å. One As lies on a 4-fold site of Si, with 4 O at 1.62 to 1.71 Å. A 4-fold site of Si is empty, 1.50 Å from the Mg and 3.10 Å from the As. Those two atoms are 3.16 Å apart. Of the host's other atoms, these have drawn together: O–O from 2.65 to 1.45 Å.", "energy_eV": {"HSE06": -5499.043}, "of_which_Kumagai_Oba_correction_eV": 0.399, "nearest_atoms": ["Mg 0.93 0.88 -0.09", "As -1.67 -0.53 1.01", "O 1.37 -1.39 -1.39", "O 2.31 -0.51 -0.72", "O -0.08 -0.58 0.72", "O -2.26 -2.02 1.54", "O -2.62 -0.09 -0.31", "O -1.94 0.65 2.21", "O 0.04 1.33 -1.60", "O 0.06 2.25 1.45"], "next_state_found": {"method": "HSE06", "higher_by_eV": {"HSE06": 0.2}, "net_spin_μB": 2, "structure": "One Mg lies on a 4-fold site of Si, with 4 O at 1.83 to 1.96 Å. One As lies on a 4-fold site of Si, with 4 O at 1.62 to 1.68 Å. Those two atoms are 3.14 Å apart. Its largest moments, in μB, are 0.87 on O, 0.80 on O and 0.13 on O."}}, {"method": "HSE06", "charge": 0, "stable_for_fermi_levels_eV": [1.37, 2.12], "net_spin_μB": 1, "structure": "One Mg lies 0.36 Å from a 4-fold site of Si, with 4 O at 1.81 to 1.92 Å. One As lies on a 4-fold site of Si, with 4 O at 1.61 to 1.69 Å. Those two atoms are 3.14 Å apart. Its largest moments, in μB, are 0.57 on O and 0.38 on O.", "energy_eV": {"HSE06": -5497.668}, "of_which_Kumagai_Oba_correction_eV": 0, "nearest_atoms": ["Mg 1.24 0.30 -0.91", "As -1.24 -0.30 0.91", "O 0.29 -0.59 0.50", "O -1.96 -1.72 1.44", "O -2.19 0.25 -0.37", "O -1.37 0.86 2.13", "O 0.42 1.78 -1.56", "O 3.06 0.17 -0.50", "O 1.54 -1.14 -2.11"]}, {"method": "HSE06", "charge": -1, "stable_for_fermi_levels_eV": [2.12, 6.45], "net_spin_μB": 0, "structure": "One Mg lies on a 4-fold site of Si, with 4 O at 1.86 to 1.98 Å. One As lies on a 4-fold site of Si, with 4 O at 1.61 to 1.70 Å. Those two atoms are 3.25 Å apart.", "energy_eV": {"HSE06": -5495.55}, "of_which_Kumagai_Oba_correction_eV": 0.284, "nearest_atoms": ["Mg -0.85 1.00 -0.96", "As 0.85 -1.00 0.96", "O 0.35 0.46 0.53", "O 2.44 -0.93 1.51", "O 0.85 -2.19 -0.25", "O -0.08 -1.69 2.21", "O -1.86 2.37 -0.23", "O -1.80 -0.55 -1.38", "O 0.37 1.49 -2.30"]}, {"method": "HSE06", "charge": -2, "stable_for_fermi_levels_eV": null, "net_spin_μB": 1, "structure": "One Mg lies on a 4-fold site of Si, with 4 O at 1.89 to 1.92 Å. One As lies 0.38 Å from a 4-fold site of Si, with 4 O at 1.64 to 1.90 Å. Those two atoms are 3.27 Å apart. Its largest moments, in μB, are 0.39 on As, 0.24 on O and 0.21 on O.", "energy_eV": {"HSE06": -5488.931}, "of_which_Kumagai_Oba_correction_eV": 1.278}, {"method": "HSE06", "charge": -3, "stable_for_fermi_levels_eV": [6.45, 7.78], "net_spin_μB": 0, "structure": "One O lies between the sites, with 1 Si at 1.58 Å and 1 As at 1.87 Å. One O lies between the sites, with 2 Si at 1.60 to 1.63 Å. One As lies 0.36 Å from a 4-fold site of Si, with 4 O at 1.79 to 2.08 Å. One Mg lies on a 4-fold site of Si, with 4 O at 1.88 to 1.90 Å. A 2-fold site of O is empty, 1.27 Å from the O, 3.40 Å from the O and 1.29 Å from the As. A 2-fold site of O is empty, 1.57 Å from the O, 1.03 Å from the O and 3.36 Å from the As. The two empty sites are 2.62 Å apart.", "energy_eV": {"HSE06": -5482.651}, "of_which_Kumagai_Oba_correction_eV": 2.865, "nearest_atoms": ["O -0.34 0.37 0.08", "O 0.11 -1.97 0.92", "As -1.45 1.88 0.01", "Mg 2.34 -0.48 -2.17", "Si 0.00 -0.44 1.39", "Si 0.90 -2.65 -0.32", "O -2.67 0.94 -0.91", "O -0.66 2.46 -1.50", "O 2.57 0.64 -0.67", "O 1.27 -1.95 -1.65", "O 1.36 0.33 -3.57", "O 4.07 -0.83 -2.86", "O -2.80 3.46 0.08"], "next_state_found": {"method": "HSE06", "higher_by_eV": {"HSE06": 0.03}, "net_spin_μB": 0, "structure": "One Mg lies 0.34 Å from a 4-fold site of Si, with 4 O at 1.90 to 1.91 Å. One As lies 0.57 Å from a 4-fold site of Si, with 4 O at 1.67 to 2.20 Å. Those two atoms are 3.31 Å apart."}}], "search": {"charges_tried": [-5, -4, -3, -2, -1, 0, 1, 2, 3], "r2SCAN_relaxations_in_the_small_cell": 526, "r2SCAN_relaxations_in_the_main_cell": 54, "HSE06_relaxations": 23}, "host_crystal": {"lattice": "relaxed in r²SCAN", "primitive_cell_Å": ["4.9208 0.0000 0.0000", "-2.4604 4.2615 0.0000", "0.0000 0.0000 5.4165"], "atoms_Å": ["Si 2.3079 0.0000 3.6110", "Si -1.1539 1.9987 1.8055", "Si 1.3064 2.2628 0.0000", "O -1.0889 3.1153 2.9720", "O 0.3069 1.7608 1.1665", "O 0.7820 3.6469 4.7775", "O 3.2424 0.6146 2.4444", "O 1.3715 1.1462 4.2499", "O 2.7673 2.5007 0.6389"], "static_permittivity_in_r2SCAN_xx_yy_zz": [4.4, 4.4, 4.6], "supercells": {"small": {"atoms": 72, "nearest_image_Å": 10.1}, "main": {"atoms": 144, "nearest_image_Å": 13, "matrix": [[-2, 1, 0], [-2, -3, 0], [2, 1, 2]], "k_point": [0.23, -0.23, -0.25]}, "large": {"atoms": 288, "nearest_image_Å": 16.9}}}, "notes_on_the_results": {"notes_with_values_in_HSE06_unless_they_name_another_method": ["As_Si–Mg_Si(+2) has more bonds between the host's anions than at -1, so its further holes may be held by the rearranged host as much as by the defect.", "As_Si–Mg_Si(+1) has more bonds between the host's anions than at -1, so its further holes may be held by the rearranged host as much as by the defect.", "As_Si–Mg_Si(-3) has rearranged so that its parts' sites are 4.87 Å apart, against 3.06 Å for the nearest such sites, so its binding and levels aren't those of a plain pair on nearest sites. One on neighbouring sites was 0.03 eV higher.", "As_Si–Mg_Si(-3) has more of the host's atoms off their sites than at -1, so its further carriers may be held by the rearranged host as much as by the defect.", "As_Si–Mg_Si(-3) has a charge correction of 2.9 eV, so its energy is less sure.", "As_Si–Mg_Si(-3) fits a point charge poorly, so its correction may be off by 0.2 eV, by a rough estimate.", "As_Si–Mg_Si(+3) has a state in which atoms of the host have joined or left their sites to take the further holes, which isn't counted. It would lie under the less positive charges for a Fermi level below 0.13 eV.", "Mg_Si(+1) has more of the host's atoms off their sites than at -2, so its further carriers may be held by the rearranged host as much as by the defect.", "Mg_Si(+1) wasn't searched in full, and its shape wasn't carried to further charges or to pairs, so a pair's binding against it may be too weak.", "Mg_Si(0) has more of the host's atoms off their sites than at -2, so its further carriers may be held by the rearranged host as much as by the defect.", "Mg_Si(+2) has a state in which atoms of the host have joined or left their sites to take the further holes, which isn't counted. It would lie under the less positive charges for a Fermi level below 1.37 eV."]}, "run_times": ["search of many r²SCAN relaxations, four at a time, in the small cell, 13 runs (72 atoms): 710 to 1,674 s each on 16 vCPUs (AMD EPYC).", "r²SCAN relaxation, in the main cell, 55 runs: 29 to 285 s each on 8 vCPUs (AMD EPYC, Intel Xeon).", "HSE06 band edges, in the primitive cell (9 atoms): 14 s on 32 vCPUs (AMD EPYC).", "r²SCAN band edges, in the primitive cell, 2 runs (9 atoms): 5 to 16 s each on 32 vCPUs (AMD EPYC).", "HSE06 relaxation, in the main cell, 24 runs: 5 to 19 s each on one H100.", "r²SCAN relaxation, in the large cell: 27 s on 32 vCPUs (AMD EPYC).", "r²SCAN relaxation, in the large cell, 5 runs: 6 to 10 s each on one H100.", "PBE0 relaxation, in the main cell, 6 runs: 5 to 10 s each on one H100.", "PBE0 band edges, in the primitive cell (9 atoms): 12 s on 32 vCPUs (AMD EPYC)."]}